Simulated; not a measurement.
{"formula": "TlInAl2Br8", "space_group": "R-3", "property": "electric field gradients and quadrupole couplings", "method": {"name": "r²SCAN+rVV10", "program": "dft", "known_error": "In our tests on 74 crystals, 83 quadrupole couplings of various elements lay typically 10% from the measured ones, and within 25% four times in five, though small ones can be far off."}, "notes": ["The gradients are for atoms at rest. Vzz is the tensor's principal value of largest size. A coupling is the size of eQVzz/h, for the isotope's tabulated quadrupole moment Q (Stone, IAEA, INDC(NDS)-0833, 2021). A site's number counts its element's sites in the structure's order.", "Spin–orbit coupling is left out, which can move the gradients at and beside Tl and In. In our tests it moved some heavy elements' by next to nothing, and Bi's in Bi₂Se₃ by over half.", "We haven't compared a gradient at Tl with measurement, so the known error doesn't cover it.", "The remaining notes are on the crystal's structure and ground state.", "Without spin–orbit coupling, the gap in r²SCAN+rVV10 of a halide of Tl or Pb is typically about 10% too narrow.", "With spin–orbit coupling a gap in r²SCAN+rVV10 is usually too narrow, so it needn't be nearer the real one than the gap without."], "structure": {"cell": {"a": 6.988, "c": 28.116}, "sites": [["Tl", "3a", 0, 0, 0], ["In", "3b", 0, 0, 0.5], ["Al", "6c", 0, 0, 0.2594], ["Br", "6c", 0, 0, 0.3409], ["Br", "18f", -0.0066, 0.3953, 0.4351]], "relaxed_in": "r²SCAN+rVV10", "starting_structure": "a calculated one from the Alexandria database"}, "values": {"sites": {"Tl": {"Vzz_1e21_V_per_m2": -6.84, "asymmetry": 0.0}, "In": {"Vzz_1e21_V_per_m2": 0.27, "asymmetry": 0.0, "isotope": "115In", "quadrupole_coupling_size_MHz": 5.11, "highest_NQR_line_MHz": 0.852}, "Al": {"Vzz_1e21_V_per_m2": -0.41, "asymmetry": 0.0, "isotope": "27Al", "quadrupole_coupling_size_MHz": 1.47, "highest_NQR_line_MHz": 0.441}, "Br1": {"Vzz_1e21_V_per_m2": 26.2, "asymmetry": 0.0, "Vzz_axis": "along c (towards a neighbouring Al)", "isotope": "79Br", "quadrupole_coupling_size_MHz": 195, "highest_NQR_line_MHz": 97.7}, "Br2": {"Vzz_1e21_V_per_m2": 24.7, "asymmetry": 0.41, "Vzz_axis": "towards a neighbouring Al", "isotope": "79Br", "quadrupole_coupling_size_MHz": 184, "highest_NQR_line_MHz": 94.7}}}, "ground_state": {"method": "r²SCAN+rVV10", "program": "dft", "energy_above_hull_meV_per_atom": 15, "magnetic_order": "none"}, "notes_on_the_results": {"notes": ["By Löwdin's projections, Br1's p orbital along the axis of Vzz holds 1.63 electrons, and the two across it 1.88 each on average; Br2's p orbital along the axis of Vzz holds 1.63 electrons, and the two across it 1.86 each on average. These counts move charge from anions to cations, so they compare only between sites with like neighbours, and to about 0.03 electron. In our tests such counts followed large changes of a gradient, but not always those of about 10%."]}, "run_times": {"this_property": ["r²SCAN+rVV10 single point with electric field gradients (12 atoms, 108 k-points): 10 s on 16 vCPUs (Intel Xeon).", "r²SCAN+rVV10 single point (12 atoms, 108 k-points): 12 s on 16 vCPUs (Intel Xeon).", "Together these used 5.9 vCPU-minutes."]}}